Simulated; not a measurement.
{"material": "amorphous SiO₂/largely crystalline HfO₂ with an oxide layer of 75% Zr and 25% Sr", "family": "dipole layers between amorphous silica and largely crystalline hafnia", "design": {"dopant": "Sr", "codopant": "Zr", "share": 75}, "added_cations_1e14_per_cm2": {"Sr": 1.81, "Zr": 5.44}, "method": "Learned potentials made this structure. NEP89 quenched the two films, and PET-MAD relaxed them, and then, with every mass set to 25 u, melted the middle of the stack at 5000 K, held it at 3200 K for 4.5 ps, cooled it to 1400 K in 9 ps and then to 100 K, and relaxed it. r²SCAN at 500 eV (PAW, Γ point, dipole correction) then relaxed it for up to 12 steps, towards 0.12 eV/Å. Atoms tagged 0 stayed where the potentials put them, and those tagged 2 moved as one body. The undoped stacks' and crystalline oxides' values were calculated beforehand in the DFT code, with the same PAW files. A threshold shift is the vacuum step of a blank, which is the same stack with a layer of HfO₂, less this stack's.", "check_against_measurements": "This method missed its check: for six elements, differences between mean shifts were 0.32 V off, where 0.25 was allowed and predicting no change gives 0.44. That supports a large change's direction, and not its size. The other quantities are unchecked. Measured with Sr alone, in other stacks: the most negative of five caps of unknown dose (Kirsch et al., Applied Physics Letters, 2008), whose shifts were 0.25 to 0.6 V in size (Sivasubramani et al., VLSI Symposium 2007). No measured shift was compared for Zr.", "limits": "There is no silicon channel, gate metal or fixed charge, and the layer was put at the interface by hand. The potentials have no explicit long-range electrostatics. PET-MAD's energies favour large dipoles more than r²SCAN's do, so it probably exaggerates differences between layers. The slab's free faces can set its gap. The melt's height is fixed by an assumed volume for each oxide, which the added thickness mostly repeats.", "note": "This is one small glass. Its step scatters from glass to glass by 0.6 to 1.2 V, depending on the layer, so only the mean of many is a prediction. A state's shares are as the DFT code divides it among the atoms, and another division would give other shares.", "zero_of_the_shifts": "The blank only adds HfO₂ to HfO₂, which should shift nothing, yet its vacuum step lies 0.26 ± 0.05 V from that of the stack with no layer, for an unknown cause. So the zero of these shifts is unsure by about that much, and those from the blank were mostly more negative than the measured ones.", "threshold_shift_of_all_cells_V": {"mean": -0.429, "standard_error": 0.064, "cells": 127, "mean_from_the_stack_with_no_layer": -0.161}, "r2SCAN": {"vacuum_step_hafnia_less_silica_eV": -1.105, "slab_gap_eV": 3.913, "highest_filled_state_shares": {"Si": 0.02, "O": 0.95, "Hf": 0.02, "Zr": 0.0, "Sr": 0.01}, "lowest_empty_state_shares": {"Si": 0.0, "O": 0.34, "Hf": 0.08, "Zr": 0.57, "Sr": 0.0}, "threshold_shift_V": -0.423, "largest_force_left_eV_per_angstrom": 0.113, "dopants": {"Sr": {"effective_coordination_number": 5.02, "oxygen_bond_angstrom": 2.539, "share_of_its_oxygens_on_Si": 0.5, "share_of_its_oxygens_on_Hf": 0.6}, "Zr": {"effective_coordination_number": 5.24, "oxygen_bond_angstrom": 2.084, "share_of_its_oxygens_on_Si": 0.19, "share_of_its_oxygens_on_Hf": 0.69}}, "Si_O_Si_bridges": 44, "oxygens_on_one_Si": 8, "O_O_bonds": 0}, "structure_from_the_learned_potentials": {"cell_angstrom": [10.5, 10.5, 29.0], "elements": "Si O O O O O O O O O Si O Si O O Si Si Si O O O O Si O O O O O Si O O Si O O O Si Si O O O O O O O O Si O Si O O Si Si Si O Si Si Si Si O O Si O O Si O O O Si O O Si O O O Hf Hf Hf O O Hf Hf O O O O Hf O O O Hf O O Hf O O O Hf O O Hf Hf Hf O Hf O O O O Hf O Hf O O O Hf Hf O O O O Hf O Hf O Hf O O O O Hf O O O O O O O Hf O O O O Hf Hf Zr Zr O Zr O O O O O Zr O Sr O O O O O Sr O Zr Zr O", "tags": "1011111110001011000010010010010011111100010010001011111110001100110001112112111111112222111212121212212112212222211121222121221212221121112112221111111111111111111111", "positions_angstrom": [[6.777, 4.265, 11.573], [1.604, 3.578, 8.562], [9.022, 1.736, 9.409], [1.995, 1.013, 12.476], [1.095, 7.714, 18.316], [8.156, 9.9, 9.985], [6.916, 0.395, 12.319], [5.955, 4.561, 10.174], [5.666, 9.364, 10.425], [5.848, 6.997, 8.924], [1.526, 3.075, 7.029], [8.261, 9.441, 5.297], [9.289, 2.391, 10.847], [1.726, 1.472, 6.963], [7.46, 8.285, 11.886], [0.047, 8.835, 13.956], [8.939, 3.014, 5.944], [4.393, 4.19, 6.971], [9.164, 0.213, 7.42], [5.529, 4.785, 5.912], [3.998, 0.743, 10.719], [5.599, 0.946, 6.126], [9.341, 0.075, 5.803], [0.924, 9.731, 15.008], [7.541, 5.536, 7.482], [2.897, 3.779, 6.365], [2.439, 4.308, 11.006], [0.413, 10.182, 5.541], [8.28, 0.438, 8.741], [0.309, 9.428, 12.458], [4.138, 5.215, 8.203], [7.196, 8.347, 5.93], [9.739, 6.857, 11.791], [7.378, 5.706, 12.016], [1.004, 0.164, 10.187], [0.668, 0.353, 11.774], [1.512, 9.331, 9.396], [7.957, 3.156, 11.375], [1.435, 9.415, 7.781], [3.192, 10.084, 5.893], [8.231, 4.339, 5.24], [8.951, 8.828, 14.315], [5.116, 2.912, 7.666], [6.744, 0.899, 8.456], [8.284, 6.798, 9.743], [7.1, 5.345, 5.922], [7.702, 2.66, 6.967], [7.386, 6.855, 8.426], [3.028, 8.993, 9.865], [7.171, 6.848, 5.242], [1.177, 4.206, 9.97], [5.008, 5.721, 9.485], [3.64, 0.655, 12.33], [0.004, 3.418, 10.708], [4.338, 9.953, 9.749], [8.19, 6.941, 11.368], [7.05, 9.715, 11.207], [1.708, 10.411, 6.525], [7.702, 8.119, 7.459], [9.097, 1.572, 5.152], [2.994, 5.699, 11.661], [3.691, 5.527, 13.099], [4.488, 10.1, 8.122], [6.295, 1.896, 7.264], [0.502, 8.184, 9.852], [4.355, 1.78, 13.311], [5.653, 8.899, 5.947], [4.717, 10.113, 6.513], [10.487, 3.394, 6.454], [0.598, 5.689, 9.73], [0.518, 6.901, 10.803], [4.08, 6.321, 10.641], [4.728, 5.888, 23.848], [1.081, 5.912, 20.221], [4.61, 5.687, 17.433], [6.167, 9.391, 22.321], [1.643, 4.512, 16.426], [5.885, 3.668, 12.783], [8.038, 2.423, 18.067], [7.284, 0.604, 19.545], [2.431, 7.582, 19.782], [9.942, 8.844, 16.814], [6.566, 5.884, 20.167], [8.227, 5.275, 17.76], [2.286, 5.89, 23.797], [0.916, 2.39, 22.316], [9.979, 9.39, 23.848], [5.052, 0.641, 22.03], [1.071, 4.14, 18.367], [4.711, 9.384, 17.444], [9.393, 4.062, 19.593], [10.301, 7.64, 22.033], [1.311, 7.906, 16.191], [5.053, 7.639, 22.034], [3.538, 9.236, 19.231], [10.302, 4.141, 22.032], [10.064, 9.32, 18.712], [2.286, 2.391, 23.789], [5.22, 2.421, 15.649], [8.832, 4.139, 23.425], [6.17, 2.39, 22.326], [7.379, 4.124, 19.55], [9.979, 5.89, 23.848], [7.134, 7.716, 19.499], [2.486, 3.492, 14.927], [5.052, 4.139, 22.034], [2.328, 0.638, 21.834], [0.726, 7.394, 14.35], [0.917, 5.891, 22.322], [2.286, 9.394, 23.794], [3.58, 4.138, 23.422], [7.537, 2.393, 23.804], [7.58, 4.136, 21.841], [3.462, 0.746, 17.514], [2.565, 4.053, 19.705], [10.128, 5.818, 18.599], [7.58, 0.646, 21.841], [9.272, 0.629, 19.502], [7.579, 7.64, 21.84], [4.727, 9.389, 23.845], [3.58, 0.638, 23.42], [7.91, 9.37, 18.219], [6.166, 5.889, 22.324], [3.372, 3.919, 17.533], [3.581, 7.638, 23.423], [7.537, 9.394, 23.794], [6.36, 9.401, 20.243], [2.33, 4.142, 21.835], [1.12, 9.401, 20.212], [8.831, 7.64, 23.424], [9.98, 2.389, 23.845], [10.301, 0.64, 22.03], [9.845, 1.296, 11.922], [5.526, 7.488, 18.116], [4.728, 2.388, 23.848], [3.656, 2.329, 19.574], [0.885, 0.596, 18.168], [2.439, 0.583, 19.46], [7.537, 5.891, 23.796], [9.153, 7.468, 19.38], [6.472, 2.387, 20.17], [2.329, 7.64, 21.839], [0.917, 9.39, 22.32], [8.832, 0.64, 23.424], [10.199, 2.326, 18.632], [8.285, 3.632, 16.45], [6.043, 8.953, 15.897], [4.349, 3.946, 14.258], [10.199, 3.105, 16.604], [3.234, 8.803, 16.233], [7.642, 0.745, 15.313], [1.81, 6.788, 11.77], [5.855, 4.144, 18.067], [4.852, 2.3, 17.692], [1.157, 2.337, 20.162], [2.58, 0.841, 15.141], [3.876, 9.775, 13.101], [5.103, 5.341, 15.515], [0.185, 5.941, 16.646], [5.896, 0.564, 18.036], [7.725, 3.288, 14.628], [4.524, 7.804, 14.166], [2.748, 6.22, 16.473], [6.611, 1.732, 13.916], [8.002, 9.442, 15.946], [3.538, 5.889, 19.338]]}, "structure_after_r2SCAN": {"cell_angstrom": [10.5, 10.5, 29.0], "elements": "Si O O O O O O O O O Si O Si O O Si Si Si O O O O Si O O O O O Si O O Si O O O Si Si O O O O O O O O Si O Si O O Si Si Si O Si Si Si Si O O Si O O Si O O O Si O O Si O O O Hf Hf Hf O O Hf Hf O O O O Hf O O O Hf O O Hf O O O Hf O O Hf Hf Hf O Hf O O O O Hf O Hf O O O Hf Hf O O O O Hf O Hf O Hf O O O O Hf O O O O O O O Hf O O O O Hf Hf Zr Zr O Zr O O O O O Zr O Sr O O O O O Sr O Zr Zr O", "tags": "1011111110001011000010010010010011111100010010001011111110001100110001112112111111112222111212121212212112212222211121222121221212221121112112221111111111111111111111", "positions_angstrom": [[6.787, 4.213, 11.486], [1.604, 3.578, 8.562], [9.044, 1.706, 9.409], [1.992, 0.95, 12.412], [1.1, 7.473, 18.016], [8.151, 9.835, 9.923], [6.923, 0.317, 12.204], [6.02, 4.538, 10.072], [5.637, 9.291, 10.379], [5.848, 6.997, 8.924], [1.526, 3.075, 7.029], [8.261, 9.441, 5.297], [9.304, 2.354, 10.846], [1.726, 1.472, 6.963], [7.411, 8.202, 11.818], [0.043, 8.662, 13.744], [8.939, 3.014, 5.944], [4.393, 4.19, 6.971], [9.164, 0.213, 7.42], [5.529, 4.785, 5.912], [3.986, 0.718, 10.643], [5.599, 0.946, 6.126], [9.341, 0.075, 5.803], [0.946, 9.507, 14.811], [7.541, 5.536, 7.482], [2.897, 3.779, 6.365], [2.429, 4.293, 10.954], [0.413, 10.182, 5.541], [8.28, 0.438, 8.741], [0.33, 9.343, 12.29], [4.138, 5.215, 8.203], [7.196, 8.347, 5.93], [9.745, 6.836, 11.759], [7.4, 5.632, 11.992], [0.998, 0.166, 10.116], [0.666, 0.309, 11.705], [1.494, 9.305, 9.377], [7.953, 3.098, 11.322], [1.435, 9.415, 7.781], [3.192, 10.084, 5.893], [8.231, 4.339, 5.24], [8.946, 8.718, 14.063], [5.116, 2.912, 7.666], [6.744, 0.899, 8.456], [8.299, 6.748, 9.723], [7.1, 5.345, 5.922], [7.702, 2.66, 6.967], [7.386, 6.855, 8.426], [3.003, 8.945, 9.85], [7.171, 6.848, 5.242], [1.146, 4.187, 9.956], [5.034, 5.703, 9.466], [3.629, 0.585, 12.242], [0.012, 3.389, 10.734], [4.314, 9.903, 9.722], [8.193, 6.877, 11.343], [7.035, 9.629, 11.118], [1.708, 10.411, 6.525], [7.702, 8.119, 7.459], [9.097, 1.572, 5.152], [2.979, 5.67, 11.618], [3.594, 5.452, 13.079], [4.488, 10.1, 8.122], [6.295, 1.896, 7.264], [0.456, 8.163, 9.778], [4.38, 1.681, 13.204], [5.653, 8.899, 5.947], [4.717, 10.113, 6.513], [10.487, 3.394, 6.454], [0.543, 5.653, 9.692], [0.499, 6.888, 10.733], [4.157, 6.262, 10.683], [4.736, 5.638, 23.526], [1.085, 5.666, 19.905], [4.637, 5.473, 17.176], [6.175, 9.141, 22.0], [1.658, 4.293, 16.15], [5.812, 3.61, 12.612], [8.052, 2.215, 17.778], [7.312, 0.353, 19.245], [2.441, 7.348, 19.476], [9.941, 8.574, 16.529], [6.588, 5.644, 19.863], [8.248, 5.022, 17.453], [2.294, 5.64, 23.475], [0.924, 2.14, 21.995], [9.987, 9.14, 23.526], [5.06, 0.391, 21.709], [1.07, 3.903, 18.065], [4.724, 9.173, 17.194], [9.411, 3.826, 19.299], [10.309, 7.39, 21.712], [1.339, 7.659, 15.914], [5.061, 7.389, 21.713], [3.547, 8.998, 18.966], [10.31, 3.891, 21.71], [10.08, 9.08, 18.405], [2.294, 2.14, 23.468], [5.332, 2.316, 15.478], [8.841, 3.888, 23.104], [6.178, 2.14, 22.005], [7.404, 3.877, 19.259], [9.987, 5.639, 23.526], [7.155, 7.464, 19.203], [2.483, 3.251, 14.684], [5.06, 3.888, 21.712], [2.336, 0.387, 21.513], [0.672, 7.194, 14.095], [0.926, 5.641, 22.0], [2.294, 9.143, 23.473], [3.588, 3.887, 23.101], [7.545, 2.142, 23.482], [7.588, 3.885, 21.519], [3.508, 0.527, 17.286], [2.568, 3.827, 19.394], [10.135, 5.579, 18.296], [7.588, 0.395, 21.52], [9.294, 0.401, 19.188], [7.587, 7.389, 21.518], [4.735, 9.139, 23.524], [3.588, 0.388, 23.098], [7.938, 9.15, 17.943], [6.175, 5.638, 22.002], [3.388, 3.693, 17.27], [3.589, 7.388, 23.102], [7.545, 9.143, 23.473], [6.372, 9.152, 19.924], [2.338, 3.891, 21.514], [1.118, 9.16, 19.9], [8.84, 7.389, 23.102], [9.989, 2.138, 23.524], [10.309, 0.389, 21.708], [9.85, 1.247, 11.911], [5.539, 7.268, 17.824], [4.736, 2.137, 23.527], [3.662, 2.106, 19.317], [0.91, 0.355, 17.839], [2.443, 0.357, 19.165], [7.545, 5.641, 23.475], [9.166, 7.223, 19.072], [6.461, 2.135, 19.836], [2.338, 7.389, 21.518], [0.925, 9.14, 21.998], [8.841, 0.389, 23.103], [10.208, 2.09, 18.315], [8.326, 3.405, 16.137], [6.07, 8.789, 15.641], [4.337, 3.793, 14.08], [10.22, 2.841, 16.305], [3.266, 8.576, 15.984], [7.684, 0.638, 15.152], [1.832, 6.797, 11.64], [5.849, 3.948, 17.844], [4.912, 2.096, 17.508], [1.161, 2.09, 19.844], [2.531, 0.646, 15.022], [3.858, 9.687, 12.967], [5.193, 5.167, 15.3], [0.194, 5.705, 16.349], [5.935, 0.336, 17.74], [7.809, 3.153, 14.284], [4.633, 7.68, 13.916], [2.765, 5.987, 16.211], [6.615, 1.625, 13.773], [8.009, 9.295, 15.707], [3.542, 5.667, 19.068]]}, "run_times": ["melt and quench of 2 cells with the learned potential PET-MAD, 64 runs (166 atoms): 2,000 to 5,212 s each on 4 vCPUs (AMD EPYC, Intel Xeon).", "r²SCAN relaxation, 128 runs (166 atoms): 101 to 847 s each on 16 vCPUs (AMD EPYC, Intel Xeon).", "HSE06 single point, 4 runs (166 atoms): 490 to 643 s each on 16 vCPUs (AMD EPYC)."]}